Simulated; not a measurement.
{"material": "TiZn₃ on SiGe(001)", "family": "metallic compounds on silicon and germanium", "design": {"semiconductor": "SiGe", "face": "(001)", "contact": "TiZn3"}, "name": "TiZn₃ on SiGe(001)", "semiconductor": "SiGe", "semiconductor_face": "(001)", "contact": "TiZn3", "contact_structure": "relaxed from COD 1527931", "contact_space_group": "Pm-3m", "spin": "none, so any magnetic order is left out", "terminating_element": null, "segregated_element": null, "method": "Periodic cells of alternating semiconductor and contact, each with two interfaces and its own orientation of the contact, which takes the strain. The learned potential PET-MAD chose each cell's endings and arrangement. Our DFT code then relaxed all but the semiconductor's middle in r²SCAN (PAW, 480 eV). A barrier joins r²SCAN's Fermi level to the bulk's HSE06 band edges through the electrostatic potential in that middle, with spin–orbit coupling in the valence edge. It and the interface energy are means of the cell's two interfaces. The interface energy is against the bulk semiconductor and the strained contact, whose strain energy is the learned potential's, at the chemical potentials given, which are in the middle of any range that is left free, and against the pure element for any added atoms. That with no reservoir has each cell at the potentials that favour it least, of those that the two crystals allow. A relaxation has settled once its forces are under 0.12 eV/Å and the next step promises under 0.03 eV, or once they are under 0.35 eV/Å and two steps have gained under 0.03 eV.", "check_against_measurements": {"summary": "This method failed its comparison with measurements on such contacts. Against published barriers of 12 compound contacts on Si and Ge, half of them sputtered nitrides and most with one reading, it was 0.30 eV off (root mean square). The difference between two contacts was 0.36 eV off, which is worse than the 0.26 eV of predicting none, and had the right sign in only 7 of 18 pairs that differ by 0.2 eV or more. Three of the nitrides, including the worst miss, had an amorphous layer at the interface, which the calculation lacks, but it fails without them too. SiGe and interface energies are unchecked. So these values are this method's, and aren't known to be a real contact's.", "properties": {}}, "notes": ["every interface is clean and at 0 K; the search lets the outer 3 to 4 Å of each crystal mix, which for a reactive metal can take up most or all of the contact, as that may be only 11 Å thick", "the search is short and can miss the lowest arrangement, and the barriers have no image lowering or band bending", "the k-mesh is shifted to leave out the zone's centre, so states at a band's very edge aren't sampled; a negative barrier means that the Fermi level lies in the band, and its size is rough", "VASP supplied the band edges' small steps from the k-mesh to the true extrema, and the spin–orbit shift", "SiGe is an ordered crystal, which stands for the alloy with equal parts"], "caution": "Some of these results are doubtful; see the notes after them.", "electron_barrier_eV": 0.44, "hole_barrier_eV": 0.6, "hse06_band_gap_eV": 1.03, "interface_energy_J_per_m2": 0.62, "interface_energy_with_no_reservoir_J_per_m2": 0.91, "values_are": "means over the cells", "cells_without_a_result": 0, "barrier_standard_error_eV": 0.1, "barrier_standard_error_is": "from these cells' scatter", "chemical_potentials_against_the_elements_eV": {"Si": 0.01, "Ge": 0.01, "Ti": -0.46, "Zn": -0.14}, "cells": [{"contact_face": "(100)", "contact_strains_percent": [1.1, 1.1], "area_angstrom2": 61.5, "formula": "Ge32Si32Ti17Zn36", "electron_barrier_eV": 0.23, "hole_barrier_eV": 0.8, "interface_energy_J_per_m2": 0.51, "rough_electron_barriers_at_the_semiconductors_upper_and_lower_faces_from_the_field_in_its_middle_eV": [0.31, 0.15], "depth_of_the_deepest_atom_whose_bonding_differs_from_the_bulks_angstrom": 4.3, "k_mesh": [4, 4, 1], "largest_force_eV_per_angstrom": 0.101, "relaxation_settled": true, "thickest_mixed_layer_angstrom": 1.9, "contact_atoms": 53, "contact_atoms_over_3.6_angstrom_from_the_semiconductors": 28, "structure_from_the_learned_potential": {"lattice_angstrom": [[7.841, 0.0, 0.0], [0.0, 7.841, 0.0], [3.918, 3.922, 34.535]], "species": ["Zn", "Zn", "Zn", "Zn", "Zn", "Zn", "Zn", "Zn", "Ti", "Ti", "Ti", "Ti", "Ge", "Ge", "Ge", "Ge", "Si", "Si", "Si", "Si", "Ti", "Ge", "Ge", "Ge", "Ge", "Si", "Si", "Si", "Si", "Ge", "Ge", "Ge", "Ge", "Si", "Si", "Si", "Si", "Ge", "Ge", "Ge", "Ge", "Si", "Si", "Si", "Si", "Ge", "Ge", "Ge", "Ge", "Si", "Si", "Si", "Si", "Ge", "Ge", "Ge", "Ge", "Si", "Si", "Si", "Si", "Ge", "Ge", "Ge", "Ge", "Si", "Si", "Si", "Si", "Ge", "Ge", "Ge", "Ge", "Si", "Si", "Si", "Si", "Zn", "Zn", "Zn", "Zn", "Ti", "Ti", "Ti", "Ti", "Zn", "Zn", "Zn", "Zn", "Zn", "Zn", "Zn", "Zn", "Ti", "Ti", "Ti", "Ti", "Zn", "Zn", "Zn", "Zn", "Zn", "Zn", "Zn", "Zn", "Zn", "Zn", "Zn", "Zn", "Ti", "Ti", "Ti", "Ti", "Zn", "Zn", "Zn", "Zn"], "cartesian_positions_angstrom": [[7.842, 3.917, -13.038], [7.843, 7.837, -13.037], [3.922, 7.834, -13.026], [5.893, 1.964, -12.99], [1.962, 1.964, -12.992], [5.893, 5.863, -12.991], [1.962, 5.863, -12.992], [3.922, 3.913, -12.994], [5.968, -0.005, -11.026], [1.88, -0.004, -11.029], [6.023, 3.916, -10.944], [1.819, 3.915, -10.945], [3.922, 2.012, -10.962], [3.923, 5.826, -10.966], [7.844, 1.928, -10.813], [7.843, 5.906, -10.814], [5.708, 5.91, -9.121], [5.715, 1.927, -9.122], [2.145, 5.905, -9.125], [2.138, 1.928, -9.122], [3.921, 7.84, -9.057], [5.875, 3.919, -7.708], [1.972, 3.917, -7.707], [5.974, 7.84, -7.558], [1.876, 7.837, -7.557], [3.922, 3.922, -6.29], [3.925, 0.0, -6.208], [0.002, 3.922, -6.317], [0.005, 0.002, -6.174], [3.921, 5.881, -4.852], [3.921, 1.96, -4.852], [0.0, 5.881, -4.852], [0.0, 1.96, -4.852], [5.881, 1.96, -3.465], [5.881, 5.881, -3.465], [1.96, 1.96, -3.465], [1.96, 5.881, -3.465], [5.881, 3.921, -2.079], [5.881, 0.0, -2.079], [1.96, 3.921, -2.079], [1.96, 0.0, -2.079], [0.0, 0.0, -0.693], [0.0, 3.921, -0.693], [3.921, 0.0, -0.693], [3.921, 3.921, -0.693], [0.0, 1.96, 0.693], [0.0, 5.881, 0.693], [3.921, 1.96, 0.693], [3.921, 5.881, 0.693], [1.96, 5.881, 2.079], [1.96, 1.96, 2.079], [5.881, 5.881, 2.079], [5.881, 1.96, 2.079], [1.96, 0.0, 3.465], [1.96, 3.921, 3.465], [5.881, 0.0, 3.465], [5.881, 3.921, 3.465], [3.921, 3.921, 4.852], [3.921, 0.0, 4.852], [7.841, 3.921, 4.852], [7.841, 0.0, 4.852], [3.921, 5.88, 6.244], [3.921, 1.959, 6.244], [7.842, 5.88, 6.243], [7.841, 1.959, 6.243], [1.96, 5.878, 7.638], [1.959, 1.957, 7.638], [5.882, 1.957, 7.638], [5.881, 5.878, 7.638], [5.881, 7.836, 9.007], [1.961, 7.836, 9.007], [1.961, 3.915, 9.006], [5.881, 3.915, 9.007], [3.919, 7.833, 10.423], [7.839, 3.913, 10.422], [7.839, 7.833, 10.423], [3.919, 3.913, 10.423], [7.839, 5.871, 12.01], [3.919, 1.95, 12.01], [3.919, 5.871, 12.011], [7.839, 1.95, 12.011], [5.878, 7.831, 12.035], [1.957, 7.831, 12.035], [1.957, 3.91, 12.035], [5.878, 3.91, 12.035], [5.88, 5.872, 13.898], [1.96, 1.952, 13.898], [5.88, 1.952, 13.898], [1.96, 5.872, 13.898], [7.837, 3.914, 13.994], [7.837, 7.835, 13.993], [3.916, 7.835, 13.993], [3.916, 3.914, 13.994], [1.957, 7.833, 15.847], [1.957, 3.912, 15.85], [5.879, 7.833, 15.847], [5.879, 3.912, 15.851], [3.918, 1.953, 15.857], [3.918, 5.873, 15.857], [7.838, 1.952, 15.859], [7.838, 5.873, 15.859], [3.918, 7.836, 17.761], [3.918, 3.915, 17.766], [7.838, 7.835, 17.765], [7.838, 3.914, 17.767], [1.96, 1.953, 17.758], [1.96, 5.875, 17.758], [5.883, 1.952, 17.758], [5.883, 5.876, 17.758], [1.95, 7.835, 19.684], [1.96, 3.914, 19.686], [5.888, 7.835, 19.684], [5.878, 3.914, 19.686], [3.92, 1.949, 19.637], [3.92, 5.882, 19.638], [7.841, 1.952, 19.652], [7.84, 5.876, 19.651]]}, "structure_relaxed_in_r2scan": {"lattice_angstrom": [[7.841, 0.0, 0.0], [0.0, 7.841, 0.0], [3.916, 3.92, 34.51]], "species": ["Zn", "Zn", "Zn", "Zn", "Zn", "Zn", "Zn", "Zn", "Ti", "Ti", "Ti", "Ti", "Ge", "Ge", "Ge", "Ge", "Si", "Si", "Si", "Si", "Ti", "Ge", "Ge", "Ge", "Ge", "Si", "Si", "Si", "Si", "Ge", "Ge", "Ge", "Ge", "Si", "Si", "Si", "Si", "Ge", "Ge", "Ge", "Ge", "Si", "Si", "Si", "Si", "Ge", "Ge", "Ge", "Ge", "Si", "Si", "Si", "Si", "Ge", "Ge", "Ge", "Ge", "Si", "Si", "Si", "Si", "Ge", "Ge", "Ge", "Ge", "Si", "Si", "Si", "Si", "Ge", "Ge", "Ge", "Ge", "Si", "Si", "Si", "Si", "Zn", "Zn", "Zn", "Zn", "Ti", "Ti", "Ti", "Ti", "Zn", "Zn", "Zn", "Zn", "Zn", "Zn", "Zn", "Zn", "Ti", "Ti", "Ti", "Ti", "Zn", "Zn", "Zn", "Zn", "Zn", "Zn", "Zn", "Zn", "Zn", "Zn", "Zn", "Zn", "Ti", "Ti", "Ti", "Ti", "Zn", "Zn", "Zn", "Zn"], "cartesian_positions_angstrom": [[7.842, 3.915, -12.999], [7.842, 7.836, -13.022], [3.921, 7.836, -13.006], [5.887, 1.977, -12.987], [1.956, 1.978, -12.987], [5.887, 5.853, -12.987], [1.956, 5.853, -12.986], [3.921, 3.915, -12.95], [5.957, -0.005, -11.066], [1.886, -0.006, -11.065], [6.003, 3.917, -10.933], [1.839, 3.915, -10.932], [3.921, 2.014, -10.922], [3.921, 5.817, -10.919], [7.841, 1.924, -10.746], [7.842, 5.908, -10.746], [5.726, 5.909, -9.149], [5.727, 1.925, -9.15], [2.116, 5.907, -9.148], [2.117, 1.926, -9.15], [3.919, 7.838, -9.038], [5.884, 3.917, -7.742], [1.956, 3.917, -7.741], [5.905, 7.839, -7.518], [1.934, 7.84, -7.517], [3.92, 3.919, -6.314], [3.921, -0.0, -6.139], [-0.001, 3.921, -6.325], [-0.001, -0.001, -6.187], [3.921, 5.881, -4.852], [3.921, 1.96, -4.852], [0.0, 5.881, -4.852], [0.0, 1.96, -4.852], [5.881, 1.96, -3.465], [5.881, 5.881, -3.465], [1.96, 1.96, -3.465], [1.96, 5.881, -3.465], [5.881, 3.921, -2.079], [5.881, 0.0, -2.079], [1.96, 3.921, -2.079], [1.96, 0.0, -2.079], [0.0, 0.0, -0.693], [0.0, 3.921, -0.693], [3.921, 0.0, -0.693], [3.921, 3.921, -0.693], [0.0, 1.96, 0.693], [0.0, 5.881, 0.693], [3.921, 1.96, 0.693], [3.921, 5.881, 0.693], [1.96, 5.881, 2.079], [1.96, 1.96, 2.079], [5.881, 5.881, 2.079], [5.881, 1.96, 2.079], [1.96, 0.0, 3.465], [1.96, 3.921, 3.465], [5.881, 0.0, 3.465], [5.881, 3.921, 3.465], [3.921, 3.921, 4.852], [3.921, 0.0, 4.852], [7.841, 3.921, 4.852], [7.841, 0.0, 4.852], [3.918, 5.881, 6.248], [3.919, 1.96, 6.248], [7.839, 5.881, 6.247], [7.839, 1.96, 6.247], [1.958, 5.879, 7.64], [1.958, 1.958, 7.64], [5.88, 1.958, 7.64], [5.88, 5.879, 7.64], [5.879, 7.839, 9.015], [1.96, 7.839, 9.015], [1.959, 3.919, 9.015], [5.88, 3.919, 9.015], [3.919, 7.836, 10.419], [7.84, 3.915, 10.419], [7.84, 7.836, 10.419], [3.919, 3.916, 10.419], [7.838, 5.876, 11.998], [3.918, 1.954, 11.995], [3.918, 5.878, 11.995], [7.839, 1.955, 11.998], [5.878, 7.836, 12.038], [1.957, 7.836, 12.038], [1.958, 3.916, 12.038], [5.877, 3.915, 12.038], [5.879, 5.875, 13.896], [1.957, 1.955, 13.896], [5.879, 1.955, 13.896], [1.957, 5.875, 13.896], [7.838, 3.914, 13.978], [7.838, 7.836, 13.984], [3.918, 7.835, 13.979], [3.918, 3.915, 13.982], [1.961, 7.836, 15.841], [1.954, 3.915, 15.842], [5.874, 7.836, 15.841], [5.881, 3.915, 15.842], [3.918, 1.958, 15.838], [3.918, 5.872, 15.838], [7.838, 1.955, 15.84], [7.838, 5.875, 15.84], [3.917, 7.836, 17.758], [3.918, 3.915, 17.768], [7.838, 7.835, 17.757], [7.838, 3.915, 17.774], [1.958, 1.954, 17.751], [1.959, 5.876, 17.751], [5.877, 1.954, 17.751], [5.877, 5.876, 17.751], [1.949, 7.836, 19.681], [1.952, 3.915, 19.683], [5.886, 7.835, 19.68], [5.883, 3.915, 19.683], [3.918, 1.947, 19.648], [3.917, 5.882, 19.648], [7.838, 1.946, 19.662], [7.838, 5.883, 19.662]]}}, {"contact_face": "(100)", "contact_strains_percent": [1.1, 1.1], "area_angstrom2": 76.9, "formula": "Ge45Si43Ti23Zn48", "electron_barrier_eV": 0.55, "hole_barrier_eV": 0.48, "interface_energy_J_per_m2": 0.6, "rough_electron_barriers_at_the_semiconductors_upper_and_lower_faces_from_the_field_in_its_middle_eV": [0.5, 0.61], "depth_of_the_deepest_atom_whose_bonding_differs_from_the_bulks_angstrom": 4.2, "k_mesh": [4, 4, 1], "largest_force_eV_per_angstrom": 0.106, "relaxation_settled": true, "thickest_mixed_layer_angstrom": 2.5, "contact_atoms": 71, "contact_atoms_over_3.6_angstrom_from_the_semiconductors": 37, "structure_from_the_learned_potential": {"lattice_angstrom": [[3.921, 7.841, 0.0], [-7.841, 3.921, 0.0], [-1.736, -3.585, 37.359]], "species": ["Zn", "Zn", "Zn", "Zn", "Zn", "Zn", "Zn", "Zn", "Zn", "Zn", "Ge", "Zn", "Zn", "Zn", "Zn", "Ti", "Ti", "Ti", "Ti", "Ti", "Si", "Ge", "Ge", "Si", "Si", "Si", "Ge", "Ti", "Ge", "Ti", "Ge", "Si", "Ge", "Ge", "Ge", "Ge", "Si", "Si", "Si", "Si", "Si", "Ge", "Ge", "Ge", "Ge", "Ge", "Si", "Si", "Si", "Si", "Si", "Ge", "Ge", "Ge", "Ge", "Ge", "Si", "Si", "Si", "Si", "Si", "Ge", "Ge", "Ge", "Ge", "Ge", "Si", "Si", "Si", "Si", "Si", "Ge", "Ge", "Ge", "Ge", "Ge", "Si", "Si", "Si", "Si", "Si", "Ge", "Ge", "Ge", "Ge", "Ge", "Si", "Si", "Si", "Si", "Si", "Ge", "Ge", "Ge", "Ge", "Ge", "Si", "Si", "Si", "Si", "Si", "Ge", "Ge", "Ti", "Ge", "Ge", "Ge", "Si", "Si", "Ti", "Ti", "Ti", "Ti", "Zn", "Ti", "Zn", "Zn", "Zn", "Si", "Zn", "Zn", "Zn", "Zn", "Zn", "Zn", "Zn", "Zn", "Zn", "Zn", "Ti", "Ti", "Ti", "Ti", "Ti", "Zn", "Zn", "Zn", "Zn", "Zn", "Zn", "Zn", "Zn", "Zn", "Zn", "Zn", "Zn", "Zn", "Zn", "Zn", "Ti", "Ti", "Ti", "Ti", "Ti", "Zn", "Zn", "Zn", "Zn", "Zn"], "cartesian_positions_angstrom": [[-2.545, 5.139, -16.583], [0.297, 4.709, -16.553], [-2.918, 2.298, -16.546], [-0.124, 1.92, -16.522], [-2.127, 7.837, -16.504], [-1.714, 10.548, -16.482], [-5.243, 5.494, -16.477], [0.653, 7.444, -16.483], [3.359, 7.06, -16.469], [-4.893, 8.201, -16.423], [-1.392, 3.626, -14.708], [-6.824, 4.3, -14.671], [-0.482, 8.93, -14.65], [1.754, 5.962, -14.614], [-3.615, 6.647, -14.61], [-3.986, 3.863, -14.552], [-0.928, 6.174, -14.559], [-3.346, 9.388, -14.492], [-1.639, 0.928, -14.409], [1.282, 3.131, -14.399], [-1.797, 10.516, -12.924], [-5.142, 5.495, -12.914], [-2.048, 7.815, -12.773], [3.251, 6.915, -12.726], [0.319, 4.868, -12.619], [-2.989, 2.381, -12.612], [-4.927, 8.282, -12.408], [0.544, 7.52, -12.416], [-0.5, 2.487, -12.3], [-2.382, 5.035, -12.244], [-4.585, 3.739, -11.036], [-4.017, 6.37, -10.682], [-4.0, 10.65, -10.346], [0.17, 9.078, -10.315], [0.032, 6.166, -10.323], [0.019, 1.428, -10.139], [-1.93, 9.859, -9.203], [-2.079, 5.906, -9.202], [-5.757, 5.916, -9.083], [1.984, 5.969, -8.96], [-1.936, 1.873, -8.868], [-2.031, 7.878, -7.735], [-1.978, 3.97, -7.691], [-5.779, 3.922, -7.662], [-5.862, 7.86, -7.66], [1.934, 7.816, -7.451], [-0.09, 7.839, -6.233], [-3.881, 3.922, -6.232], [-3.928, 7.842, -6.252], [0.067, -0.007, -6.236], [-0.003, 3.935, -6.282], [-3.921, 1.96, -4.852], [-3.921, 5.881, -4.852], [-3.921, 9.802, -4.852], [0.0, 1.96, -4.852], [0.0, 5.881, -4.852], [1.96, 5.881, -3.465], [-1.96, 1.96, -3.465], [-1.96, 5.881, -3.465], [-1.96, 9.802, -3.465], [-5.881, 5.881, -3.465], [1.96, 7.841, -2.079], [-1.96, 3.921, -2.079], [-1.96, 7.841, -2.079], [-5.881, 3.921, -2.079], [1.96, 3.921, -2.079], [-3.921, 7.841, -0.693], [0.0, 0.0, -0.693], [0.0, 3.921, -0.693], [0.0, 7.841, -0.693], [-3.921, 3.921, -0.693], [-3.921, 9.802, 0.693], [0.0, 1.96, 0.693], [0.0, 5.881, 0.693], [-3.921, 1.96, 0.693], [-3.921, 5.881, 0.693], [-1.96, 5.881, 2.079], [-1.96, 9.802, 2.079], [-5.881, 5.881, 2.079], [1.96, 5.881, 2.079], [-1.96, 1.96, 2.079], [-1.96, 7.841, 3.465], [-5.881, 3.921, 3.465], [1.96, 3.921, 3.465], [1.96, 7.841, 3.465], [-1.96, 3.921, 3.465], [0.0, 3.921, 4.852], [0.0, 7.841, 4.852], [-3.921, 3.921, 4.852], [-3.921, 7.841, 4.852], [0.0, 0.0, 4.852], [0.1, 5.881, 6.208], [-3.96, 1.971, 6.252], [-3.884, 5.862, 6.259], [-3.902, 9.807, 6.169], [0.104, 1.961, 6.298], [-1.865, 5.946, 7.558], [-2.02, 9.759, 7.597], [2.058, 5.868, 7.607], [-1.987, 1.919, 7.586], [-5.331, 5.727, 8.236], [-2.436, 7.837, 8.943], [-1.623, 4.065, 8.999], [0.059, 2.046, 9.046], [2.012, 7.789, 9.087], [-6.445, 3.663, 9.149], [1.88, 4.032, 9.148], [-0.324, 6.847, 9.703], [-3.95, 4.284, 9.754], [-5.263, 5.947, 11.134], [0.252, 4.766, 11.096], [-2.504, 2.666, 11.216], [3.676, 7.61, 11.186], [-4.615, 8.686, 11.246], [-1.835, 8.138, 11.393], [-5.353, 3.027, 11.407], [-2.401, 5.493, 11.438], [0.927, 7.762, 11.543], [0.03, 2.246, 11.571], [2.03, 6.157, 13.149], [-3.578, 7.02, 13.148], [-3.112, 9.788, 13.149], [-0.27, 9.402, 13.207], [-3.871, 4.259, 13.266], [-1.166, 3.879, 13.279], [1.612, 3.507, 13.244], [-6.557, 4.622, 13.254], [-0.702, 6.519, 13.258], [-1.504, 1.096, 13.297], [0.462, 5.03, 15.169], [-1.902, 8.171, 15.057], [3.592, 7.367, 15.147], [-2.689, 2.686, 15.183], [-5.033, 5.832, 15.152], [0.068, 2.289, 15.146], [-2.304, 5.441, 15.142], [-4.638, 8.573, 15.094], [0.848, 7.766, 15.117], [-5.429, 3.068, 15.137], [1.649, 3.474, 17.054], [-0.725, 6.619, 17.043], [-3.06, 9.726, 17.028], [-1.495, 1.107, 17.06], [-3.866, 4.261, 17.063], [-1.11, 3.859, 17.058], [-3.461, 7.006, 17.035], [2.031, 6.209, 17.052], [-0.335, 9.327, 17.042], [-6.598, 4.645, 17.052], [0.465, 5.027, 18.949], [-1.915, 8.173, 18.967], [3.611, 7.367, 18.95], [-2.67, 2.692, 18.957], [-5.045, 5.825, 18.977], [0.081, 2.288, 18.964], [-2.296, 5.426, 18.949], [-4.636, 8.553, 18.964], [0.853, 7.775, 18.962], [-5.434, 3.089, 18.947]]}, "structure_relaxed_in_r2scan": {"lattice_angstrom": [[3.921, 7.841, 0.0], [-7.841, 3.921, 0.0], [-1.712, -3.576, 37.364]], "species": ["Zn", "Zn", "Zn", "Zn", "Zn", "Zn", "Zn", "Zn", "Zn", "Zn", "Ge", "Zn", "Zn", "Zn", "Zn", "Ti", "Ti", "Ti", "Ti", "Ti", "Si", "Ge", "Ge", "Si", "Si", "Si", "Ge", "Ti", "Ge", "Ti", "Ge", "Si", "Ge", "Ge", "Ge", "Ge", "Si", "Si", "Si", "Si", "Si", "Ge", "Ge", "Ge", "Ge", "Ge", "Si", "Si", "Si", "Si", "Si", "Ge", "Ge", "Ge", "Ge", "Ge", "Si", "Si", "Si", "Si", "Si", "Ge", "Ge", "Ge", "Ge", "Ge", "Si", "Si", "Si", "Si", "Si", "Ge", "Ge", "Ge", "Ge", "Ge", "Si", "Si", "Si", "Si", "Si", "Ge", "Ge", "Ge", "Ge", "Ge", "Si", "Si", "Si", "Si", "Si", "Ge", "Ge", "Ge", "Ge", "Ge", "Si", "Si", "Si", "Si", "Si", "Ge", "Ge", "Ti", "Ge", "Ge", "Ge", "Si", "Si", "Ti", "Ti", "Ti", "Ti", "Zn", "Ti", "Zn", "Zn", "Zn", "Si", "Zn", "Zn", "Zn", "Zn", "Zn", "Zn", "Zn", "Zn", "Zn", "Zn", "Ti", "Ti", "Ti", "Ti", "Ti", "Zn", "Zn", "Zn", "Zn", "Zn", "Zn", "Zn", "Zn", "Zn", "Zn", "Zn", "Zn", "Zn", "Zn", "Zn", "Ti", "Ti", "Ti", "Ti", "Ti", "Zn", "Zn", "Zn", "Zn", "Zn"], "cartesian_positions_angstrom": [[-2.56, 5.095, -16.518], [0.283, 4.68, -16.533], [-2.943, 2.279, -16.502], [-0.126, 1.89, -16.474], [-2.13, 7.796, -16.461], [-1.718, 10.52, -16.443], [-5.255, 5.456, -16.434], [0.631, 7.439, -16.447], [3.347, 7.048, -16.446], [-4.911, 8.176, -16.406], [-1.411, 3.586, -14.687], [-6.838, 4.288, -14.61], [-0.507, 8.9, -14.618], [1.759, 5.947, -14.623], [-3.615, 6.609, -14.598], [-4.007, 3.808, -14.415], [-0.927, 6.134, -14.509], [-3.371, 9.337, -14.495], [-1.652, 0.898, -14.353], [1.274, 3.154, -14.355], [-1.887, 10.397, -12.882], [-5.12, 5.554, -12.879], [-2.029, 7.77, -12.707], [3.291, 6.94, -12.711], [0.322, 4.887, -12.571], [-2.836, 2.372, -12.54], [-4.955, 8.327, -12.445], [0.548, 7.512, -12.379], [-0.369, 2.46, -12.278], [-2.33, 5.073, -12.186], [-4.54, 3.723, -11.171], [-4.055, 6.473, -10.701], [-3.963, 10.694, -10.316], [0.107, 9.092, -10.32], [0.041, 6.132, -10.304], [0.022, 1.444, -10.084], [-1.942, 9.828, -9.146], [-2.093, 5.893, -9.204], [-5.75, 5.938, -9.063], [2.008, 5.961, -8.946], [-1.98, 1.889, -8.884], [-2.041, 7.859, -7.712], [-2.002, 3.969, -7.691], [-5.764, 3.929, -7.662], [-5.862, 7.864, -7.638], [1.929, 7.832, -7.463], [-0.083, 7.836, -6.226], [-3.885, 3.922, -6.216], [-3.936, 7.837, -6.233], [0.063, -0.004, -6.244], [-0.015, 3.942, -6.284], [-3.921, 1.96, -4.852], [-3.921, 5.881, -4.852], [-3.921, 9.802, -4.852], [0.0, 1.96, -4.852], [0.0, 5.881, -4.852], [1.96, 5.881, -3.465], [-1.96, 1.96, -3.465], [-1.96, 5.881, -3.465], [-1.96, 9.802, -3.465], [-5.881, 5.881, -3.465], [1.96, 7.841, -2.079], [-1.96, 3.921, -2.079], [-1.96, 7.841, -2.079], [-5.881, 3.921, -2.079], [1.96, 3.921, -2.079], [-3.921, 7.841, -0.693], [0.0, 0.0, -0.693], [0.0, 3.921, -0.693], [0.0, 7.841, -0.693], [-3.921, 3.921, -0.693], [-3.921, 9.802, 0.693], [0.0, 1.96, 0.693], [0.0, 5.881, 0.693], [-3.921, 1.96, 0.693], [-3.921, 5.881, 0.693], [-1.96, 5.881, 2.079], [-1.96, 9.802, 2.079], [-5.881, 5.881, 2.079], [1.96, 5.881, 2.079], [-1.96, 1.96, 2.079], [-1.96, 7.841, 3.465], [-5.881, 3.921, 3.465], [1.96, 3.921, 3.465], [1.96, 7.841, 3.465], [-1.96, 3.921, 3.465], [0.0, 3.921, 4.852], [0.0, 7.841, 4.852], [-3.921, 3.921, 4.852], [-3.921, 7.841, 4.852], [0.0, 0.0, 4.852], [0.024, 5.888, 6.236], [-3.966, 1.975, 6.261], [-3.902, 5.862, 6.238], [-3.92, 9.816, 6.207], [0.006, 1.962, 6.215], [-1.949, 5.987, 7.629], [-2.014, 9.833, 7.644], [2.0, 5.861, 7.623], [-2.0, 1.909, 7.616], [-5.846, 5.889, 7.663], [-2.514, 7.913, 9.018], [-1.585, 4.109, 9.066], [-0.059, 2.051, 9.157], [2.035, 7.758, 9.118], [-6.244, 3.868, 9.129], [1.887, 3.967, 9.099], [-0.388, 6.821, 9.745], [-3.894, 4.203, 9.944], [-5.286, 5.941, 11.102], [0.302, 4.711, 11.062], [-2.45, 2.56, 11.205], [3.728, 7.615, 11.148], [-4.556, 8.644, 11.219], [-1.783, 8.144, 11.434], [-5.355, 2.975, 11.476], [-2.352, 5.498, 11.428], [0.971, 7.695, 11.526], [0.055, 2.231, 11.655], [2.085, 6.132, 13.141], [-3.565, 7.0, 13.135], [-3.101, 9.755, 13.17], [-0.205, 9.344, 13.228], [-3.84, 4.24, 13.227], [-1.139, 3.86, 13.262], [1.643, 3.489, 13.244], [-6.542, 4.61, 13.253], [-0.667, 6.488, 13.268], [-1.462, 1.043, 13.307], [0.496, 4.996, 15.175], [-1.882, 8.147, 15.051], [3.618, 7.341, 15.172], [-2.659, 2.684, 15.173], [-5.007, 5.801, 15.143], [0.091, 2.27, 15.166], [-2.273, 5.417, 15.139], [-4.614, 8.544, 15.099], [0.88, 7.745, 15.14], [-5.402, 3.047, 15.127], [1.676, 3.45, 17.072], [-0.71, 6.596, 17.047], [-3.044, 9.697, 17.046], [-1.485, 1.091, 17.073], [-3.845, 4.245, 17.073], [-1.09, 3.838, 17.078], [-3.437, 6.974, 17.053], [2.045, 6.188, 17.07], [-0.322, 9.32, 17.055], [-6.574, 4.638, 17.073], [0.477, 5.022, 18.978], [-1.895, 8.151, 18.991], [3.63, 7.346, 18.973], [-2.663, 2.676, 18.983], [-5.018, 5.806, 19.017], [0.1, 2.278, 18.991], [-2.281, 5.405, 18.971], [-4.621, 8.534, 18.99], [0.866, 7.758, 18.99], [-5.416, 3.065, 18.986]]}}, {"contact_face": "(110)", "contact_strains_percent": [1.1, -4.7], "area_angstrom2": 61.5, "formula": "Ge36Si34Ti17Zn39", "electron_barrier_eV": 0.54, "hole_barrier_eV": 0.5, "interface_energy_J_per_m2": 0.74, "rough_electron_barriers_at_the_semiconductors_upper_and_lower_faces_from_the_field_in_its_middle_eV": [0.62, 0.45], "k_mesh": [6, 2, 1], "largest_force_eV_per_angstrom": 0.067, "relaxation_settled": true, "thickest_mixed_layer_angstrom": 2.0, "contact_atoms": 56, "contact_atoms_over_3.6_angstrom_from_the_semiconductors": 31, "structure_from_the_learned_potential": {"lattice_angstrom": [[3.921, 3.921, 0.0], [-7.841, 7.841, 0.0], [-0.258, 0.532, 36.97]], "species": ["Zn", "Ti", "Ti", "Zn", "Zn", "Ti", "Zn", "Zn", "Zn", "Zn", "Zn", "Zn", "Si", "Ti", "Zn", "Zn", "Ti", "Ti", "Si", "Ge", "Ge", "Ge", "Ti", "Ge", "Si", "Si", "Si", "Si", "Ge", "Ge", "Ge", "Ge", "Si", "Si", "Si", "Si", "Ge", "Ge", "Ge", "Ge", "Si", "Si", "Si", "Si", "Ge", "Ge", "Ge", "Ge", "Si", "Si", "Si", "Si", "Ge", "Ge", "Ge", "Ge", "Si", "Si", "Si", "Si", "Ge", "Ge", "Ge", "Ge", "Si", "Si", "Si", "Si", "Ge", "Ge", "Ge", "Ge", "Si", "Si", "Si", "Si", "Ge", "Ge", "Ge", "Ge", "Si", "Si", "Si", "Si", "Ti", "Ge", "Ge", "Zn", "Ge", "Ge", "Ti", "Ti", "Zn", "Ti", "Zn", "Zn", "Zn", "Zn", "Zn", "Zn", "Zn", "Zn", "Zn", "Zn", "Ti", "Ti", "Zn", "Ti", "Zn", "Zn", "Zn", "Zn", "Zn", "Zn", "Zn", "Zn", "Zn", "Ti", "Ti", "Ti", "Zn", "Zn", "Zn", "Zn", "Zn", "Zn"], "cartesian_positions_angstrom": [[-3.967, 8.107, -15.101], [-5.93, 6.159, -15.056], [-3.252, 3.482, -15.006], [-1.298, 5.452, -14.982], [1.203, 2.927, -14.977], [-0.75, 0.974, -14.931], [-4.347, 10.369, -13.762], [-3.608, 5.799, -13.744], [-1.637, 7.74, -13.759], [-6.266, 8.484, -13.602], [0.92, 5.159, -13.452], [-1.041, 3.243, -13.43], [-5.965, 6.216, -12.5], [-3.886, 8.073, -12.327], [-3.333, 3.558, -12.196], [-0.591, 0.767, -12.136], [1.332, 2.796, -12.09], [-1.529, 5.684, -11.98], [-1.612, 8.03, -11.137], [-4.146, 10.159, -10.681], [0.547, 4.992, -10.707], [-3.94, 6.056, -10.62], [-5.954, 8.04, -10.53], [-0.049, 2.256, -10.1], [-1.837, 5.787, -9.331], [-2.053, 9.763, -9.17], [1.888, 5.859, -8.925], [2.021, 2.045, -8.841], [-1.952, 7.752, -7.787], [-2.034, 3.986, -7.686], [-5.847, 7.772, -7.605], [1.99, 3.978, -7.478], [3.975, 3.921, -6.2], [-0.065, 3.92, -6.246], [-3.966, 3.942, -6.277], [-3.862, 7.824, -6.279], [0.0, 1.96, -4.852], [0.0, 5.881, -4.852], [-3.921, 5.881, -4.852], [-3.921, 9.802, -4.852], [-1.96, 9.802, -3.465], [1.96, 1.96, -3.465], [-1.96, 1.96, -3.465], [-1.96, 5.881, -3.465], [-5.881, 7.841, -2.079], [1.96, 3.921, -2.079], [-1.96, 3.921, -2.079], [-1.96, 7.841, -2.079], [-3.921, 3.921, -0.693], [-3.921, 7.841, -0.693], [3.921, 3.921, -0.693], [0.0, 3.921, -0.693], [-3.921, 5.881, 0.693], [-3.921, 9.802, 0.693], [0.0, 1.96, 0.693], [0.0, 5.881, 0.693], [-1.96, 1.96, 2.079], [-1.96, 5.881, 2.079], [-5.881, 5.881, 2.079], [1.96, 1.96, 2.079], [-1.96, 3.921, 3.465], [-1.96, 7.841, 3.465], [-5.881, 7.841, 3.465], [1.96, 3.921, 3.465], [3.921, 3.921, 4.852], [0.0, 3.921, 4.852], [0.0, 7.841, 4.852], [-3.921, 7.841, 4.852], [-0.011, 1.948, 6.252], [-0.048, 5.897, 6.227], [-3.909, 5.868, 6.275], [-3.873, 9.806, 6.223], [-5.828, 9.794, 7.587], [1.887, 5.869, 7.611], [-1.95, 9.792, 7.676], [-1.953, 5.876, 7.703], [1.87, 3.889, 8.986], [-5.873, 7.867, 9.016], [-1.794, 3.867, 9.05], [-2.052, 7.854, 9.096], [-0.062, 0.567, 10.186], [-3.805, 3.895, 10.299], [0.132, 3.027, 10.558], [-4.155, 8.069, 10.718], [-1.827, 7.956, 11.819], [0.336, 6.009, 11.97], [-3.774, 5.966, 11.988], [-6.444, 9.009, 12.176], [-4.545, 10.997, 12.168], [-1.52, 3.597, 12.399], [-4.118, 8.616, 13.281], [0.896, 3.581, 13.294], [-6.061, 6.562, 13.344], [-1.667, 5.922, 13.636], [-0.922, 1.439, 13.655], [-3.713, 4.038, 13.775], [-6.454, 8.976, 14.818], [-2.0, 8.328, 14.89], [-4.547, 10.919, 14.901], [-3.924, 6.408, 15.027], [0.68, 5.672, 15.047], [-1.26, 3.712, 15.082], [-4.244, 8.676, 16.301], [1.036, 3.375, 16.317], [-6.212, 6.709, 16.332], [-0.916, 1.412, 16.393], [-1.619, 6.049, 16.409], [-3.583, 4.091, 16.403], [-6.492, 8.972, 17.75], [-1.275, 3.731, 17.782], [-3.92, 6.376, 17.773], [-4.544, 10.923, 17.768], [0.693, 5.695, 17.772], [-1.962, 8.332, 17.743], [-0.949, 1.455, 19.18], [-3.564, 4.067, 19.166], [-6.188, 6.69, 19.146], [1.008, 3.413, 19.146], [-1.602, 6.025, 19.167], [-4.233, 8.655, 19.157], [-4.574, 10.968, 20.554], [0.69, 5.688, 20.551], [-1.914, 8.302, 20.537], [-6.537, 9.004, 20.578], [-1.262, 3.741, 20.575], [-3.879, 6.337, 20.54]]}, "structure_relaxed_in_r2scan": {"lattice_angstrom": [[3.921, 3.921, 0.0], [-7.841, 7.841, 0.0], [-0.263, 0.558, 36.945]], "species": ["Zn", "Ti", "Ti", "Zn", "Zn", "Ti", "Zn", "Zn", "Zn", "Zn", "Zn", "Zn", "Si", "Ti", "Zn", "Zn", "Ti", "Ti", "Si", "Ge", "Ge", "Ge", "Ti", "Ge", "Si", "Si", "Si", "Si", "Ge", "Ge", "Ge", "Ge", "Si", "Si", "Si", "Si", "Ge", "Ge", "Ge", "Ge", "Si", "Si", "Si", "Si", "Ge", "Ge", "Ge", "Ge", "Si", "Si", "Si", "Si", "Ge", "Ge", "Ge", "Ge", "Si", "Si", "Si", "Si", "Ge", "Ge", "Ge", "Ge", "Si", "Si", "Si", "Si", "Ge", "Ge", "Ge", "Ge", "Si", "Si", "Si", "Si", "Ge", "Ge", "Ge", "Ge", "Si", "Si", "Si", "Si", "Ti", "Ge", "Ge", "Zn", "Ge", "Ge", "Ti", "Ti", "Zn", "Ti", "Zn", "Zn", "Zn", "Zn", "Zn", "Zn", "Zn", "Zn", "Zn", "Zn", "Ti", "Ti", "Zn", "Ti", "Zn", "Zn", "Zn", "Zn", "Zn", "Zn", "Zn", "Zn", "Zn", "Ti", "Ti", "Ti", "Zn", "Zn", "Zn", "Zn", "Zn", "Zn"], "cartesian_positions_angstrom": [[-3.966, 8.084, -15.098], [-5.927, 6.134, -15.019], [-3.249, 3.459, -14.984], [-1.304, 5.443, -14.98], [1.207, 2.895, -14.976], [-0.751, 0.944, -14.914], [-4.356, 10.343, -13.764], [-3.599, 5.782, -13.751], [-1.642, 7.729, -13.732], [-6.252, 8.456, -13.601], [0.912, 5.125, -13.438], [-1.04, 3.218, -13.406], [-5.985, 6.207, -12.498], [-3.896, 8.066, -12.325], [-3.347, 3.52, -12.202], [-0.579, 0.768, -12.132], [1.37, 2.774, -12.091], [-1.534, 5.654, -11.973], [-1.646, 7.972, -11.099], [-4.059, 10.154, -10.726], [0.561, 4.976, -10.702], [-3.986, 6.018, -10.661], [-5.947, 8.047, -10.5], [-0.024, 2.292, -10.111], [-1.826, 5.802, -9.332], [-2.038, 9.767, -9.125], [1.899, 5.877, -8.934], [2.078, 2.091, -8.855], [-1.958, 7.749, -7.756], [-2.027, 4.003, -7.682], [-5.853, 7.798, -7.607], [1.993, 4.0, -7.479], [3.974, 3.926, -6.194], [-0.059, 3.92, -6.242], [-3.956, 3.941, -6.263], [-3.876, 7.828, -6.265], [0.0, 1.96, -4.852], [0.0, 5.881, -4.852], [-3.921, 5.881, -4.852], [-3.921, 9.802, -4.852], [-1.96, 9.802, -3.465], [1.96, 1.96, -3.465], [-1.96, 1.96, -3.465], [-1.96, 5.881, -3.465], [-5.881, 7.841, -2.079], [1.96, 3.921, -2.079], [-1.96, 3.921, -2.079], [-1.96, 7.841, -2.079], [-3.921, 3.921, -0.693], [-3.921, 7.841, -0.693], [3.921, 3.921, -0.693], [0.0, 3.921, -0.693], [-3.921, 5.881, 0.693], [-3.921, 9.802, 0.693], [0.0, 1.96, 0.693], [0.0, 5.881, 0.693], [-1.96, 1.96, 2.079], [-1.96, 5.881, 2.079], [-5.881, 5.881, 2.079], [1.96, 1.96, 2.079], [-1.96, 3.921, 3.465], [-1.96, 7.841, 3.465], [-5.881, 7.841, 3.465], [1.96, 3.921, 3.465], [3.921, 3.921, 4.852], [0.0, 3.921, 4.852], [0.0, 7.841, 4.852], [-3.921, 7.841, 4.852], [-0.005, 1.944, 6.253], [-0.045, 5.9, 6.226], [-3.901, 5.865, 6.273], [-3.874, 9.802, 6.215], [-5.82, 9.781, 7.574], [1.894, 5.852, 7.6], [-1.949, 9.776, 7.659], [-1.944, 5.881, 7.703], [1.861, 3.873, 8.972], [-5.875, 7.848, 9.0], [-1.787, 3.849, 9.035], [-2.062, 7.857, 9.111], [-0.064, 0.572, 10.169], [-3.801, 3.859, 10.297], [0.152, 3.043, 10.55], [-4.199, 8.055, 10.741], [-1.851, 7.985, 11.832], [0.379, 5.99, 11.978], [-3.72, 5.932, 11.944], [-6.452, 9.012, 12.176], [-4.568, 11.021, 12.161], [-1.54, 3.677, 12.378], [-4.127, 8.644, 13.281], [0.897, 3.59, 13.258], [-6.071, 6.576, 13.346], [-1.671, 5.958, 13.64], [-0.915, 1.46, 13.631], [-3.72, 4.036, 13.781], [-6.463, 8.991, 14.809], [-1.997, 8.339, 14.89], [-4.566, 10.934, 14.885], [-3.926, 6.426, 15.027], [0.691, 5.68, 15.049], [-1.267, 3.706, 15.062], [-4.239, 8.684, 16.31], [1.02, 3.383, 16.318], [-6.218, 6.716, 16.313], [-0.918, 1.416, 16.38], [-1.62, 6.051, 16.409], [-3.587, 4.111, 16.393], [-6.498, 8.972, 17.751], [-1.281, 3.732, 17.769], [-3.934, 6.379, 17.776], [-4.543, 10.93, 17.764], [0.69, 5.702, 17.762], [-1.958, 8.344, 17.746], [-0.968, 1.462, 19.171], [-3.56, 4.069, 19.159], [-6.189, 6.694, 19.14], [0.997, 3.407, 19.132], [-1.606, 6.031, 19.162], [-4.231, 8.66, 19.147], [-4.574, 10.968, 20.53], [0.684, 5.69, 20.54], [-1.913, 8.308, 20.529], [-6.552, 8.989, 20.556], [-1.271, 3.74, 20.562], [-3.891, 6.34, 20.522]]}}], "notes_on_the_results": {"notes": ["in all of its cells the two crystals have mixed, so the interface isn't abrupt: the barrier there is that of the mixed layer found, and not of the contact's own crystal and face, and the interface energy includes the heat of that reaction, as far as this thin cell and short search let it go", "the search could add or remove atoms at the chemical potentials given, as if from a reservoir, and the interface energy includes what that gained; had the two crystals been their only source, with pure elements left over, the same cells would give 0.91 J/m², or less if those elements reacted in turn"]}, "run_times": ["structure search with the learned potential PET-MAD, 3 runs (117 to 159 atoms): 778 to 1,225 s each on 16 vCPUs (AMD EPYC).", "r²SCAN relaxation in our DFT code, 3 runs (117 to 159 atoms): 76 to 172 s each on 16 vCPUs (AMD EPYC).", "r²SCAN single point in our DFT code (117 atoms): 301 s on 16 vCPUs (AMD EPYC).", "r²SCAN single point in our DFT code (159 atoms): 145 s on 60 vCPUs (Intel Xeon).", "r²SCAN single point in our DFT code (126 atoms): 117 s on 16 vCPUs (AMD EPYC)."]}